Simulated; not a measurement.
{"formula": "Ta12V", "space_group": "R-3m", "property": "orbital make-up of the electronic states", "method": {"name": "r²SCAN, with Löwdin's projections of the states", "program": "our DFT code", "known_error": "In our tests on 61 crystals, our DFT code and VASP agreed within 0.05 eV on a centre and 1 point on a share nine times in ten, but another choice of orbitals often changes a share by 10 to 60% of itself, and typically moves a centre by 0.1 eV, or by 0.3 for an early metal's d and 0.7 for a metal's p."}, "notes": ["Our DFT code projects the states on free atoms' orbitals, made orthogonal by Löwdin's method, and our own script averages over energy, so counts and shares are approximate.", "A shell's centre is the mean energy of the middle 80% of its filled states, over all its element's atoms, and its marks are the means around their 10% and 90% points. Its count includes its share of the bonds, so a formally empty shell has one too.", "Energies are from the Fermi level, and states are counted down to −17 eV. A shell may have gaps between its marks, so its centre is a mean and needn't be a level. Weight in a distant band can pull a mark far out, and the centre too.", "Densities of states are of both spins, and are converged to about 5%, except beside narrow peaks and in dips. Those at the Fermi level are averaged over about 0.1 eV, so beside a steep edge they take in its tail.", "The rest of the states lies in shells that aren't named, such as most elements' outer s, or in no orbital, as between the atoms. Most metals' empty p shells aren't projected on, so their neighbours' counts and shares take in part of that weight.", "These states are calculated without spin–orbit coupling, which would split Ta 5d."], "structure": {"cell": {"a": 5.397, "c": 28.086}, "sites": [["Ta", "6c", 0, 0, 0.1672], ["Ta", "6c", 0, 0, 0.3519], ["Ta", "6c", 0, 0, 0.455], ["Ta", "18h", 0.1661, 0.8339, 0.7416], ["V", "3a", 0, 0, 0]], "relaxed_in": "r²SCAN", "starting_structure": "a calculated one from the Open Quantum Materials Database"}, "values": {"filled_shells": {"Ta 5d": {"electrons_per_atom": 4.0, "centre_eV": -1.73, "lower_mark_eV": -3.8, "upper_mark_eV": -0.4}, "V 3d": {"electrons_per_atom": 3.9, "centre_eV": -1.24, "lower_mark_eV": -3.3, "upper_mark_eV": -0.3}}, "states_at_the_fermi_level_per_eV_per_atom": 0.75, "mean_states_per_eV_per_atom_in_ranges_from_the_fermi_level": {"−1.5 to 0 eV": 1.58, "−0.3 to 0 eV": 1.09, "0 to 0.3 eV": 0.59, "0 to 1.5 eV": 0.65}, "shares_at_the_fermi_level_percent": {"Ta 5d": 73, "V 3d": 10, "the rest": 17}, "states_at_the_fermi_level_per_eV_per_atom_of_its_element": {"Ta 5d": 0.6, "V 3d": 0.96}}, "ground_state": {"method": "r²SCAN", "program": "our DFT code", "energy_above_hull_meV_per_atom": 101, "magnetic_order": "none"}, "notes_on_the_results": {"notes": ["Within 1.5 eV of the Fermi level the density of states, per eV and atom and averaged over about 0.1 eV, is highest (2.30) at −1.00 eV. It stays above half of that from −1.58 to −0.48 eV, which reaches beyond those 1.5 eV. Within 1.5 eV of the Fermi level it is lowest (0.49) at +1.00 eV."]}, "run_times": {"this_property": ["Our DFT code, r²SCAN single point with density of states (13 atoms, 8×8×8 k-mesh, 14×14×14 k-mesh for the density of states): 26 s on 16 vCPUs (AMD EPYC)."]}}